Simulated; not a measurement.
{"formula": "C17H15NO4", "space_group": "P-1", "property": "electric field gradients and quadrupole couplings", "method": {"name": "r²SCAN+rVV10", "program": "dft", "known_error": "In our tests on 74 crystals, 83 quadrupole couplings of various elements lay typically 10% from the measured ones, and within 25% four times in five, though small ones can be far off."}, "notes": ["The gradients are for atoms at rest. Vzz is the tensor's principal value of largest size. A coupling is the size of eQVzz/h, for the isotope's tabulated quadrupole moment Q (Stone, IAEA, INDC(NDS)-0833, 2021). A site's number counts its element's sites in the structure's order.", "Our tests had no ²H, and no ¹⁴N in a molecule. Where water or a CH₃, NH₃ or NH₄ group turns, a measured coupling is an average, and can be far smaller.", "The remaining notes are on the crystal's structure and ground state.", "In a crystal of molecules, the gap in r²SCAN+rVV10 was typically 35 to 45% narrower than by G₀W₀ in our tests."], "caution": "Some of these results are doubtful; see the notes after them.", "values": {"sites": {"C1": {"Vzz_1e21_V_per_m2": -3.46, "asymmetry": 0.69}, "C2": {"Vzz_1e21_V_per_m2": -0.75, "asymmetry": 0.48}, "C3": {"Vzz_1e21_V_per_m2": 3.74, "asymmetry": 0.78}, "C4": {"Vzz_1e21_V_per_m2": -3.32, "asymmetry": 0.7}, "C5": {"Vzz_1e21_V_per_m2": 2.51, "asymmetry": 0.38}, "C6": {"Vzz_1e21_V_per_m2": -2.86, "asymmetry": 0.28}, "C7": {"Vzz_1e21_V_per_m2": 3.09, "asymmetry": 0.11}, "C8": {"Vzz_1e21_V_per_m2": 2.28, "asymmetry": 0.25}, "C9": {"Vzz_1e21_V_per_m2": 2.38, "asymmetry": 0.13}, "C10": {"Vzz_1e21_V_per_m2": 3.38, "asymmetry": 0.12}, "C11": {"Vzz_1e21_V_per_m2": 2.84, "asymmetry": 0.18}, "C12": {"Vzz_1e21_V_per_m2": -4.75, "asymmetry": 0.82}, "C13": {"Vzz_1e21_V_per_m2": 2.89, "asymmetry": 0.21}, "C14": {"Vzz_1e21_V_per_m2": 2.73, "asymmetry": 0.4}, "C15": {"Vzz_1e21_V_per_m2": 2.6, "asymmetry": 0.32}, "C16": {"Vzz_1e21_V_per_m2": 1.01, "asymmetry": 0.34}, "C17": {"Vzz_1e21_V_per_m2": 1.03, "asymmetry": 0.5}, "H1": {"Vzz_1e21_V_per_m2": 3.05, "asymmetry": 0.15, "isotope": "2H", "quadrupole_coupling_size_MHz": 0.211, "highest_NQR_line_MHz": 0.166}, "H2": {"Vzz_1e21_V_per_m2": 2.87, "asymmetry": 0.09, "isotope": "2H", "quadrupole_coupling_size_MHz": 0.198, "highest_NQR_line_MHz": 0.153}, "H3": {"Vzz_1e21_V_per_m2": 2.89, "asymmetry": 0.04, "isotope": "2H", "quadrupole_coupling_size_MHz": 0.2, "highest_NQR_line_MHz": 0.152}, "H4": {"Vzz_1e21_V_per_m2": 2.77, "asymmetry": 0.05, "isotope": "2H", "quadrupole_coupling_size_MHz": 0.192, "highest_NQR_line_MHz": 0.146}, "H5": {"Vzz_1e21_V_per_m2": 2.81, "asymmetry": 0.09, "isotope": "2H", "quadrupole_coupling_size_MHz": 0.195, "highest_NQR_line_MHz": 0.15}, "H6": {"Vzz_1e21_V_per_m2": 2.87, "asymmetry": 0.04, "isotope": "2H", "quadrupole_coupling_size_MHz": 0.198, "highest_NQR_line_MHz": 0.151}, "H7": {"Vzz_1e21_V_per_m2": 2.85, "asymmetry": 0.03, "isotope": "2H", "quadrupole_coupling_size_MHz": 0.197, "highest_NQR_line_MHz": 0.15}, "H8": {"Vzz_1e21_V_per_m2": 2.89, "asymmetry": 0.07, "isotope": "2H", "quadrupole_coupling_size_MHz": 0.2, "highest_NQR_line_MHz": 0.153}, "H9": {"Vzz_1e21_V_per_m2": 2.76, "asymmetry": 0.05, "isotope": "2H", "quadrupole_coupling_size_MHz": 0.19, "highest_NQR_line_MHz": 0.145}, "H10": {"Vzz_1e21_V_per_m2": 2.88, "asymmetry": 0.06, "isotope": "2H", "quadrupole_coupling_size_MHz": 0.199, "highest_NQR_line_MHz": 0.152}, "H11": {"Vzz_1e21_V_per_m2": 2.87, "asymmetry": 0.08, "isotope": "2H", "quadrupole_coupling_size_MHz": 0.198, "highest_NQR_line_MHz": 0.152}, "H12": {"Vzz_1e21_V_per_m2": 2.8, "asymmetry": 0.04, "isotope": "2H", "quadrupole_coupling_size_MHz": 0.194, "highest_NQR_line_MHz": 0.147}, "H13": {"Vzz_1e21_V_per_m2": 2.82, "asymmetry": 0.03, "isotope": "2H", "quadrupole_coupling_size_MHz": 0.195, "highest_NQR_line_MHz": 0.148}, "H14": {"Vzz_1e21_V_per_m2": 2.78, "asymmetry": 0.04, "isotope": "2H", "quadrupole_coupling_size_MHz": 0.192, "highest_NQR_line_MHz": 0.146}, "H15": {"Vzz_1e21_V_per_m2": 2.77, "asymmetry": 0.02, "isotope": "2H", "quadrupole_coupling_size_MHz": 0.191, "highest_NQR_line_MHz": 0.144}, "O1": {"Vzz_1e21_V_per_m2": 15.6, "asymmetry": 0.56, "isotope": "17O", "quadrupole_coupling_size_MHz": 9.68, "highest_NQR_line_MHz": 2.75}, "O2": {"Vzz_1e21_V_per_m2": -13.9, "asymmetry": 0.17, "isotope": "17O", "quadrupole_coupling_size_MHz": 8.62, "highest_NQR_line_MHz": 2.57}, "O3": {"Vzz_1e21_V_per_m2": -13.7, "asymmetry": 0.25, "isotope": "17O", "quadrupole_coupling_size_MHz": 8.47, "highest_NQR_line_MHz": 2.51}, "O4": {"Vzz_1e21_V_per_m2": 15.6, "asymmetry": 0.69, "isotope": "17O", "quadrupole_coupling_size_MHz": 9.63, "highest_NQR_line_MHz": 2.68}, "N": {"Vzz_1e21_V_per_m2": -4.94, "asymmetry": 0.6, "Vzz_axis": "at 89° to the line to its nearest atom, an H", "isotope": "14N", "quadrupole_coupling_size_MHz": 2.44, "highest_NQR_line_MHz": 2.2}}}, "structure": {"cell": {"a": 7.048, "b": 8.103, "c": 11.923, "alpha": 97.43, "beta": 94.89, "gamma": 92.89}, "sites": [["C", "2i", 0.0197, 0.2976, 0.4735], ["C", "2i", 0.0077, 0.734, 0.412], ["C", "2i", 0.098, 0.3658, 0.6769], ["C", "2i", 0.1367, 0.8677, 0.3923], ["C", "2i", 0.1778, 0.2135, 0.9922], ["C", "2i", 0.1782, 0.4524, 0.8795], ["C", "2i", 0.2013, 0.1569, 0.0959], ["C", "2i", 0.2114, 0.3846, 0.9832], ["C", "2i", 0.2206, 0.6186, 0.8733], ["C", "2i", 0.2585, 0.2682, 0.1951], ["C", "2i", 0.2809, 0.4962, 0.0826], ["C", "2i", 0.2834, 0.8555, 0.5787], ["C", "2i", 0.2988, 0.7243, 0.9706], ["C", "2i", 0.3004, 0.4335, 0.188], ["C", "2i", 0.3259, 0.6657, 0.0735], ["C", "2i", 0.3621, 0.9793, 0.6791], ["C", "2i", 0.4181, 0.7218, 0.5456], ["H", "2i", 0.0061, 0.2457, 0.7977], ["H", "2i", 0.1337, 0.125, 0.917], ["H", "2i", 0.1739, 0.026, 0.1027], ["H", "2i", 0.1909, 0.4669, 0.6573], ["H", "2i", 0.1851, 0.6697, 0.7951], ["H", "2i", 0.2668, 0.2221, 0.2764], ["H", "2i", 0.258, 0.0708, 0.6989], ["H", "2i", 0.3332, 0.8545, 0.9643], ["H", "2i", 0.3543, 0.6321, 0.4748], ["H", "2i", 0.3458, 0.5199, 0.2643], ["H", "2i", 0.3804, 0.7491, 0.1493], ["H", "2i", 0.3932, 0.9136, 0.7522], ["H", "2i", 0.4521, 0.6545, 0.6175], ["H", "2i", 0.4947, 0.0403, 0.6604], ["H", "2i", 0.4494, 0.2205, 0.4761], ["O", "2i", 0.1082, 0.783, 0.61], ["O", "2i", 0.1486, 0.3851, 0.4469], ["O", "2i", 0.152, 0.9168, 0.3002], ["O", "2i", 0.2444, 0.949, 0.4849], ["N", "2i", 0.0931, 0.345, 0.7848]], "relaxed_in": "r²SCAN+rVV10", "starting_structure": "a measured one from the Crystallography Open Database"}, "ground_state": {"method": "r²SCAN+rVV10", "program": "dft", "energy_above_hull_meV_per_atom": 180, "magnetic_order": "none"}, "notes_on_the_results": {"notes": ["By Löwdin's projections, N's p orbital along the axis of Vzz holds 1.50 electrons, and the two across it 1.25 each on average. These counts move charge from anions to cations, so they compare only between sites with like neighbours, and to about 0.03 electron. In our tests such counts followed large changes of a gradient, but not always those of about 10%.", "Where the asymmetry is near 1, Vzz's sign and axis say little.", "The remaining notes are on the crystal's structure and ground state.", "Its volume ends 6% smaller than in the measured structure from which it began. The calculation leaves out thermal and zero-point expansion."]}, "run_times": {"this_property": ["r²SCAN+rVV10 single point with electric field gradients (74 atoms, 60 k-points): 16 s on 16 vCPUs (AMD EPYC).", "r²SCAN+rVV10 single point (74 atoms, 60 k-points): 69 s on 16 vCPUs (Intel Xeon).", "Together these used 23 vCPU-minutes."]}}